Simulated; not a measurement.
{"formula": "Tl3UBr6", "space_group": "P2_1/c", "property": "relaxed structure and formation energy", "method": {"name": "r²SCAN+U (U = 1 eV on uranium)", "program": "dft", "known_error": "On oxides and halides of Ce and uranium in our tests, it missed measured formation enthalpies by 0.04 eV per atom on average."}, "notes": ["A learned potential took the relaxation's first steps, and DFT finished it. No distortion of lower symmetry was looked for, except any that an order of spins or orbitals brings, so the crystal may be unstable against one.", "The values with spin–orbit coupling rest on a further run, with no atom moved and the spins started along c. All the others leave it out.", "The hull is built from a list of measured and predicted phases of these elements, in the same method. Most of those were relaxed by a learned potential and then loosely by DFT, which in a few left the potential's cell as it was.", "The energies of the metals with a U, and of O₂, F₂ and Cl₂, each have a shift that is fitted to measured formation enthalpies.", "A label such as Tl1 counts that element's sites, in the structure's order.", "Our list of phases has no other structure of this formula, so none was compared.", "The moments on uranium are the spins alone, without the orbital moment, which opposes the spin and is usually as large or larger. The real moments on uranium, and their order, may be quite different, or they may vanish.", "Uranium has no stable isotope, so this crystal is radioactive.", "The formation energy isn't corrected for spin–orbit coupling.", "In our tests on UO₂, CeO₂ and CeF₃, the gap in r²SCAN+U was about 1 to 3 eV too narrow (against the measured gaps in Chen and Kaltsoyannis, J. Phys. Chem. C 126, 11426, 2022; Lukens et al., Chemical Science, 2023; and Itoh et al., Journal of Luminescence, 2009).", "With spin–orbit coupling a gap in r²SCAN+U is usually too narrow, so it needn't be nearer the real one than the gap without.", "r²SCAN+U can choose the wrong magnetic order, or give one to a crystal that really has none."], "caution": "Some of these results are doubtful; see the notes after them.", "structure": {"cell": {"a": 7.732, "b": 8.697, "c": 13.078, "beta": 121.02}, "sites": [["Tl", "2a", 0, 0, 0], ["Tl", "4e", 0.1959, 0.0905, 0.7344], ["U", "2d", 0.5, 0, 0.5], ["Br", "4e", 0.1351, 0.1649, 0.45], ["Br", "4e", 0.2631, 0.7161, 0.4175], ["Br", "4e", 0.4149, 0.0667, 0.2593]], "relaxed_in": "r²SCAN+U (U = 1 eV on uranium)", "before_relaxation": {"source": "a calculated one from the Alexandria database", "space_group": "P2_1/c", "cell": {"a": 7.861, "b": 8.691, "c": 13.444, "beta": 121.87}, "sites": [["Tl", "2a", 0, 0, 0], ["Tl", "4e", 0.1996, 0.0805, 0.7297], ["U", "2d", 0.5, 0, 0.5], ["Br", "4e", 0.1446, 0.1679, 0.4524], ["Br", "4e", 0.257, 0.7213, 0.4165], ["Br", "4e", 0.4081, 0.0662, 0.2644]]}}, "values": {"formation_energy_eV_per_atom": -1.318, "energy_above_hull_meV_per_atom": 27, "band_gap_eV": 1.95, "gap_is_direct": true, "least_direct_gap_eV": 1.95, "density_g_per_cm3": 5.86, "volume_Å3_per_atom": 37.68, "magnetic_order": "ferromagnetic", "kind_of_order_is_decided_in_this_method": false, "net_moment_μB_per_formula_unit": 3.0, "band_gap_with_spin_orbit_eV": 1.47, "dimensions_of_bonding": 3, "is_polar": false, "nearest_neighbours_Å": {"U–Br": 2.92, "Tl–Br": 3.27}, "neighbours": {"Tl1": "6 Br (2 at 3.27, 2 at 3.30 and 2 at 3.33 Å) [TlBr₆ octahedron, angles 79 to 101°]", "Tl2": "7 Br at 3.27 to 3.75 Å [1 more Br at 4.45 Å]", "U": "6 Br (4 at 2.92 and 2 at 2.93 Å) [UBr₆ octahedron]", "Br1": "1 U at 2.92 Å and 4 Tl at 3.27 to 3.75 Å", "Br2": "1 U at 2.93 Å and 3 Tl (1 at 3.33, 1 at 3.44 and 1 at 3.48 Å)", "Br3": "1 U at 2.92 Å and 3 Tl (1 at 3.27, 1 at 3.30 and 1 at 3.36 Å)"}, "lowest_mixture_of_other_formulas": [{"formula": "Tl2UBr5", "space_group": "Pnma", "share_of_atoms": 0.8, "formation_energy_eV_per_atom": -1.438, "structure_is_from": "Alexandria"}, {"formula": "TlBr", "space_group": "Cmcm", "share_of_atoms": 0.2, "formation_energy_eV_per_atom": -0.975, "structure_is_from": "the Materials Project"}], "energy_above_that_mixture_meV_per_atom": 27}, "notes_on_the_results": {"notes": ["Through its 6 Br, Tl1 shares faces with 2 Tl, edges with 2 Tl, and corners with 4 Tl (Tl–Br–Tl 110 to 122°) and 6 U. Through its 7 Br, Tl2 shares a face with 1 Tl, edges with 4 Tl and 3 U, and corners with 6 Tl and 1 U. Through its 6 Br, U shares edges with 6 Tl, and corners with 8 Tl.", "The formation energy is relative to hcp Tl, uranium's fitted energy and solid Br₂.", "The magnetic order is undecided, since the lowest states are too close to rank with confidence. The spins lie 7.7 Å or more apart and hardly couple, so they would be paramagnetic at all but the lowest temperatures.", "The gap depends on the order: in r²SCAN+U and on the same k-points, another state, with opposed spins and no net moment, has a gap that is 0.05 eV wider.", "Occupations of the f shells' natural orbitals, out of 1 for each spin, with U = 1 eV on uranium: U, majority 1.00 × 3, 0.04 × 3, 0.00 and minority 0.04, 0.03 × 2, 0.01 × 3, 0.00. These 5f orbitals are found without spin–orbit coupling, which would mix them, so the real states are combinations of them.", "The electrons with a U may settle in several states, and this is the lowest that a search found in this cell.", "The band gap is direct, at the zone-boundary point k = (0.5, 0, 0). Both edges of the gap belong to the majority spin. Here k is in the reciprocal axes of the conventional cell."]}, "run_times": {"relaxation_and_ground_state": ["The learned potential PET-OMat, first guess at the structure, which DFT may not use (20 atoms): 7 s on 4 vCPUs (AMD EPYC).", "r²SCAN+U single point, 6 runs (20 atoms): from 62 s (8 k-points, spin-polarised, light settings) to 4.3 min (12 k-points, spin-polarised) on 4 vCPUs (Intel Xeon), summing to 11 min.", "r²SCAN+U single point, 8 runs (spin-polarised, light settings): from 18 s (20 atoms, 18 k-points) to 57 s (40 atoms, 9 k-points) on 16 vCPUs, summing to 4.5 min.", "r²SCAN+U search for the lowest filling of the orbitals, 2 runs (20 atoms, 4 k-points, spin-polarised, light settings): 83 s to 1.9 min each on 4 vCPUs (Intel Xeon).", "r²SCAN+U relaxation, 3 runs (20 atoms, spin-polarised): from 4.8 min to 6.4 min (both of those: 60 k-points, 2 steps) on 16 vCPUs (Intel Xeon), summing to 17 min.", "r²SCAN+U single point with band energies, 3 runs (20 atoms, spin-polarised): from 43 s (12 k-points, bands at 15 k-points) to 2.6 min (60 k-points, bands at 61 k-points) on 16 vCPUs (Intel Xeon), summing to 5.7 min.", "r²SCAN+U+SOC single point with band energies (20 atoms, 12 k-points, bands at 15 k-points): 8.4 min on 16 vCPUs (Intel Xeon).", "r²SCAN+U+SOC single point with band energies (20 atoms, 12 k-points, with a search for the band edges over many further k-points): 18 min on 32 vCPUs (Intel Xeon).", "Together these used 20 vCPU-hours."]}}